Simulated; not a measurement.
{"formula": "CuHg2AlSe4", "space_group": "I-4", "property": "point defect", "of": {"defect": "Cu on Hg's site", "site": ["Hg", "2b", 0, 0, 0.5]}, "method": {"name": "DD-RSH-CAM supercell at one k-point, with the atoms held where r²SCAN+rVV10 left them after a search in PBEsol, and corrected for its size", "program": "VASP 6.6.1, with our DFT code for the band gap and the permittivities, our DFT code for the step to the valence-band top, and pydefect 0.10.1 for the correction", "known_error": "This sort of defect wasn't checked systematically, but donors' levels deeper than 0.1 eV were 0.4 eV from measured ones on average, and anion vacancies' 0.2 eV. Any check of this hybrid's levels against measurement, here or in the notes, used r²SCAN's step from the supercell's highest filled level to the valence-band top. None was repeated with the hybrid's own step, which is used here. That step is calculated in our DFT code, and is taken to be the same in VASP."}, "notes": ["Those differ slightly, which adds to the error of any difference between the runs, and can by itself fail a check.", "Charges from +1 to −3 were calculated, in a supercell of 48 atoms whose images lie 10.9 Å apart. There, at one mean-value k-point, away from Γ, VASP relaxed 14 defect structures with PBEsol, and then, with r²SCAN+rVV10, the best at each charge that the defect held. A relaxation stops, often at its first step in the second functional, once it is predicted to gain under 4 meV more in the first or 8 meV in the second, and that gain is counted. One that runs out of steps may have up to 50 meV left. The size correction (after Kumagai and Oba) uses a static permittivity of 16.1 to 18.8 by axis, from our DFT code's perturbation theory with r²SCAN. That functional gives this crystal a direct gap of only 0.18 eV, so the permittivity is a rough one, from a coarse k-mesh that avoids the points of high symmetry. Of two sites it is on the one that is lowest at a charge of −1, by 0.03 eV in PBEsol. Its other charges were started only there, and on another site its levels may differ.", "Where Cu has a partly filled d or f shell, its levels are less sure, since its structures and spins come from semilocal functionals, and a hybrid too can misplace such a shell.", "Only the nearest neighbours are listed, so longer bonds may be left out.", "The remaining notes are on the crystal's structure and ground state.", "r²SCAN+rVV10 puts Cu's and Ag's filled d levels too high, so such a compound's gap is typically 0.6 to 1.1 eV too narrow, and can close."], "structure": {"cell": {"a": 5.887, "c": 11.466}, "sites": [["Cu", "2a", 0, 0, 0], ["Hg", "2b", 0, 0, 0.5], ["Hg", "2c", 0, 0.5, 0.25], ["Al", "2d", 0, 0.5, 0.75], ["Se", "8g", 0.21, 0.2506, 0.8758]], "relaxed_in": "r²SCAN+rVV10", "starting_structure": "a calculated one from the Alexandria database"}, "values": {"host_band_gap_eV": 1.22, "stable_charges": [0, -1], "transition_levels": [{"charges": "0/-1", "above_valence_band_eV": 0.71, "below_conduction_band_eV": 0.51}]}, "ground_state": {"method": "r²SCAN+rVV10", "program": "our DFT code", "energy_above_hull_meV_per_atom": 7, "magnetic_order": "none"}, "notes_on_the_results": {"notes": ["VASP then ran DD-RSH-CAM on two of the defect's structures and on the perfect cell, with the atoms held. Those are the states that were stable in r²SCAN or might become so, with any other spin that lay lowest in PBEsol but that neither of the two could hold, and the hybrid hasn't tested any other charge. The valence-band top is the perfect cell's highest level, moved by DD-RSH-CAM's own step from its k-point to the true top, and the gap of 1.2 eV is DD-RSH-CAM's by our DFT code. These values leave out spin–orbit coupling, which narrows the ground state's gap by 0.05 eV. The step from the perfect cell's highest filled level to the valence-band top is 0.14 eV, by two DD-RSH-CAM runs in our DFT code on r²SCAN+rVV10's structures: the perfect supercell at its one k-point, and the crystal's own cell on a k-mesh. Having only one k-point shifts that level, usually downwards through the exact exchange, and counting the step from it cancels that error. DD-RSH-CAM's share of exact exchange falls from 100% at short range to 9% at long range, which is the inverse of the crystal's electronic permittivity, and is half way between at 0.4 Å. In our tests DD-RSH-CAM gives Cu₂O its measured gap, but makes those of CuCl, CuBr and CuI 0.5 to 0.8 eV too wide.", "As the Fermi level rises through the gap, the defect's charge goes from 0 to −1. (0/−1) lies 0.71 eV above the valence-band top and 0.51 eV below the conduction-band bottom. No positive state was found to be stable in the gap.", "Counting from the valence-band top, the study from r²SCAN+rVV10's energies, in HSE06's gap of 0.9 eV, has (0/−1) at 0.10 eV. That puts (0/−1) 0.77 eV below HSE06's conduction-band bottom.", "At a charge of −1, it has 4 Se at 2.43 Å, where Hg had 4 Se at 2.66 Å. At a charge of 0, with one unpaired electron and 90% of the atoms' spin on one Cu, it has 4 Se at 2.43 Å, where Hg had 4 Se at 2.66 Å."]}, "run_times": {"this_property": ["Our DFT code, r²SCAN DFPT permittivity and Born charges with their ground state (8 atoms, 200 k-points, 12×12×12 k-mesh for the density and further k-points of its own for the field's response): 91 s on 16 vCPUs (AMD EPYC).", "Our DFT code, RPA@r²SCAN dielectric matrix at one q-point with its ground state (8 atoms, 4 k-points, 829 empty bands, 150 eV screening cutoff): 20 s on 16 vCPUs (AMD EPYC).", "Our DFT code, DD-RSH-CAM single point (8 atoms, 75 k-points): 75 s on 16 vCPUs (AMD EPYC).", "Our DFT code, DD-RSH-CAM's screened stand-in single point with band energies (8 atoms, 75 k-points, bands at 1 k-point): 85 s on 16 vCPUs (AMD EPYC).", "Our DFT code, r²SCAN single point, 2 runs (8 atoms): 8 s (4×4×4 k-mesh) and 17 s (200 k-points) on 4 vCPUs (AMD EPYC).", "Our DFT code, r²SCAN single point with band energies, 4 runs (8 atoms): from 13 s (128 k-points, bands at 3 k-points) to 29 s (128 k-points, bands at 97 k-points) on 4 vCPUs (AMD EPYC), summing to 69 s.", "Our DFT code, HSE06 single point with band energies, 2 runs (8 atoms, 75 k-points): 59 s (bands at 1 k-point) and 81 s (bands at 3 k-points) on 16 vCPUs (AMD EPYC).", "Our DFT code, HSE06 single point (8 atoms, 75 k-points): 58 s on 16 vCPUs (AMD EPYC).", "Our DFT code, r²SCAN DFPT permittivity and Born charges with their ground state (8 atoms, 4×4×4 k-mesh): 3.1 min on 16 vCPUs (AMD EPYC).", "Our DFT code, r²SCAN DFPT Γ-point phonons with their ground state (8 atoms, 4×4×4 k-mesh): 12 min on 16 vCPUs (AMD EPYC).", "pydefect, finite-size charge corrections, 14 runs: 2 s each on 4 vCPUs, summing to 28 s.", "Our DFT code, DD-RSH-CAM single point of the perfect supercell for the step to the valence-band top (48 atoms, 1 k-point): 43 s on 16 vCPUs (Intel Xeon).", "Our DFT code, DD-RSH-CAM single point with band edges for the step to the valence-band top (8 atoms, 125 k-points): 47 s on 16 vCPUs (Intel Xeon).", "Its runs, timed or not, include those on the perfect crystal, and the semilocal search for the defect's structures."]}}